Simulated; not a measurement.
{"formula": "Al2TiO5", "space_group": "Cmcm", "property": "Seebeck coefficient against doping and temperature", "of": {"carriers": "electrons"}, "method": {"name": "Boltzmann equation at a constant relaxation time, on r²SCAN's bands with spin–orbit coupling", "program": "The DFT code and BoltzTraP2 26.3.1", "known_error": "In our only tests with gaps over 1 eV in r²SCAN, on three oxides and TiCoSb, whose gaps reach 2.2 eV, it fell short of all 14 measured coefficients, typically by a third. Our checks add no k-points between the lines that a note describes, so a value can occasionally be off by several times what they show, above all where many bands cross near an edge, as in a supercell."}, "notes": ["Each mass is that of one parabolic band with as many electrons and the same conductivity or Seebeck coefficient.", "The values without an axis are for grains of all orientations side by side.", "While one sign of carrier conducts, the coefficient depends on how the relaxation time changes with energy, and not on its length. The second set of values has scattering in proportion to the density of states, which in doped crystals missed measurements by more, nearly always falling short, and sometimes had the wrong sign.", "Doping only moves the Fermi level in the static crystal's bands, which is crude at 10²¹ per cm³. Phonon drag and polarons are left out, and whether the crystal can be so doped or so heated isn't calculated.", "The remaining notes are on the crystal's structure and ground state.", "In a wide-gap oxide of Ti, V, Nb, Ta, Mo or W, the gap in r²SCAN is typically 0 to 15% below the measured edge of absorption, by our tests."], "caution": "Some of these results are doubtful; see the notes after them.", "values": {"net_doping_per_cm3": [1e+18, 1e+19, 1e+20, 1e+21], "seebeck_coefficient_microvolt_per_K": {"300 K": [-628, -430, -239, -91], "600 K": [-739, -541, -346, -172], "900 K": [-808, -609, -412, -225]}, "seebeck_coefficient_with_scattering_by_density_of_states_microvolt_per_K": {"300 K": [-572, -374, -183, -36], "600 K": [-661, -463, -267, -89], "900 K": [-723, -524, -327, -139]}, "seebeck_coefficient_by_axis_microvolt_per_K": {"a": {"300 K": [-633, -435, -245, -104], "600 K": [-758, -559, -364, -192], "900 K": [-825, -626, -429, -240]}, "b": {"300 K": [-623, -425, -232, -74], "600 K": [-708, -510, -313, -128], "900 K": [-763, -565, -367, -177]}, "c": {"300 K": [-622, null, null, null], "600 K": [null, null, null, null], "900 K": [null, null, null, null]}}, "conductivity_over_relaxation_time_1e18_per_ohm_m_s": {"300 K": [0.0097, 0.097, 0.95, 8.0], "600 K": [0.0078, 0.078, 0.76, 6.7], "900 K": [0.006, 0.06, 0.59, 5.4]}, "conductivity_over_relaxation_time_by_axis_1e18_per_ohm_m_s": {"a": {"300 K": [0.016, 0.16, 1.5, 14], "600 K": [0.014, 0.14, 1.4, 13], "900 K": [0.011, 0.11, 1.1, 11]}, "b": {"300 K": [0.0069, 0.068, 0.67, 5.2], "600 K": [0.0048, 0.048, 0.47, 3.7], "900 K": [0.0031, 0.031, 0.3, 2.5]}, "c": {"300 K": [0.0067, null, null, null], "600 K": [null, null, null, null], "900 K": [null, null, null, null]}}, "fermi_level_above_the_conduction_band_bottom_eV": {"300 K": [-0.12, -0.06, 0.0, 0.11], "600 K": [-0.31, -0.2, -0.07, 0.07], "900 K": [-0.54, -0.36, -0.18, 0.01]}, "conductivity_mass_in_electron_masses": {"300 K": [2.9, 2.9, 3.0, 3.5], "600 K": [3.6, 3.6, 3.7, 4.2], "900 K": [4.7, 4.7, 4.8, 5.2]}, "seebeck_mass_in_electron_masses": {"300 K": [2.8, 2.8, 2.9, 3.2], "600 K": [3.4, 3.4, 3.4, 3.8], "900 K": [3.8, 3.8, 3.8, 4.0]}, "highest_power_factor_over_relaxation_time_1e10_W_per_m_K2_s": {"300 K": 6.9, "600 K": 20, "900 K": 27}, "doping_at_that_power_factor_per_cm3": {"300 K": 4e+20, "600 K": 1e+21, "900 K": 1e+21}, "seebeck_coefficient_at_that_power_factor_microvolt_per_K": {"300 K": -132, "600 K": -172, "900 K": -225}, "gap_of_these_bands_eV": 3.47}, "structure": {"cell": {"a": 3.592, "b": 9.346, "c": 9.67}, "sites": [["Al", "8f", 0, 0.1405, 0.0557], ["Ti", "4c", 0, 0.8159, 0.25], ["O", "4c", 0, 0.2359, 0.25], ["O", "8f", 0, 0.0445, 0.617], ["O", "8f", 0, 0.3125, 0.5665]], "relaxed_in": "r²SCAN", "starting_structure": "a calculated one from the Materials Project"}, "ground_state": {"method": "r²SCAN", "program": "dft", "energy_above_hull_meV_per_atom": 22, "magnetic_order": "none"}, "notes_on_the_results": {"notes": ["The bands have a gap of 3.47 eV, against a gap of 3.47 eV without spin–orbit coupling.", "Within 0.3 eV of their bottom, the conduction bands have minima at the zone-boundary point k = (0, 1, 0) (one valley), at the zone-boundary point k = (0, 1, 0.5) (one valley, 0.12 eV higher) and at the zone-boundary point k = (0.5, 0.5, 0) (2 valleys, 0.21 eV higher). Here k is in the reciprocal axes of the conventional cell. Valleys with a barrier of under 15 meV between them count as one. Where two bands cross, the interpolation can make the crossing look like a valley.", "The sums count the calculated bands' states within 1.2 eV of the band edges, with BoltzTraP2's limit on the Fermi function's argument (fd._FD_XMAX) set to 60. For the second set, our script finds the mean squared velocity at each energy in bins of 0.005 meV, on up to eight randomly shifted k-meshes.", "BoltzTraP2 interpolated the bands from 287 k-points that symmetry leaves distinct, and misses further points near the edges by about 1 meV. The crystal's lattice planes lie up to 9.7 Å apart, so each k-point near a band edge was put on a line of 12 across the zone, at right angles to those planes. As a check, the sums were repeated with lines of half as many, and with a Fourier series that is smoother from one line to the next, each time with other random shifts. That changes the given tables of Seebeck coefficients and conductivities by 5% or less, with a coefficient's size taken as at least 86 μV/K and at most 500. Any that it changes by over 5%, or doesn't give, is null, as is an axis's coefficient wherever its conductivity is. So is any mass or power factor that rests on one, or itself changes by over 10%, or whose best doping isn't settled.", "The highest power factor is sought among the dopings of 10¹⁷ to 10²¹ per cm³ that give the coefficient the carriers' own sign, and leave the Fermi level within 0.5 eV of the gap. At 600 and 900 K it is still rising at one of those limits."]}, "run_times": {"this_property": ["r²SCAN+SOC single point with band energies, 3 runs (16 atoms, 80 k-points): from 40 s (bands at 60 k-points) to 2.0 min (bands at 206 k-points) on 16 vCPUs, summing to 3.4 min.", "BoltzTraP2, band interpolation and Boltzmann transport, 3 runs (16 atoms, 14 bands): from 30 s (158 irreducible k-points) to 35 s (287 irreducible k-points) on 4 vCPUs (AMD EPYC), summing to 97 s.", "BoltzTraP2, band interpolation and search for valleys (16 atoms, 14 bands, 87 irreducible k-points): 2 s on 4 vCPUs (Intel Xeon).", "Together these used 61 vCPU-minutes."]}}